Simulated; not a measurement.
{"material": "amorphous Ta₅₈Ge₃₀Zr₁₂ oxide", "family": "optical oxide films and glasses", "design": {"base": "Ta", "second": "Ge", "second_percent": 30, "third": "Zr", "third_percent": 12, "fourth": null, "fourth_percent": 0}, "nominal_atomic_percent": {"Ge": 9.12, "O": 69.6, "Ta": 17.63, "Zr": 3.65}, "method": "The learned potential PET-MAD-S 1.6 cooled 6 melts of about 102 atoms (starting temperature 4100 to 4300 K) at 89 to 95 K/ps, with its pressure corrected to DFT's, to 45% of their starting temperature, and then to 300 K in a few ps. r²SCAN+rVV10 then relaxed each glass's atoms and volume at 0 K. Springs kept the hot anions from pairing. So fast a quench leaves more disorder than a real glass has, and the composition may really crystallise or unmix. VASP then calculated the cells in r²SCAN+rVV10 at one k-point, without spin. A cell counts as relaxed if no force is over 0.15 eV/Å. A learned potential proposes how the ions follow a strain or a field, and directions in which it slides are pinned. That can leave one cell's modulus a fifth too high. The moduli are Voigt's averages, an upper bound. Neighbours are counted within 1.32 times the cation's usual distance to its three nearest anions, and their means are over the cations. The mean bond length averages each kind of bond's median. The formation energy is from the elements' crystals and molecules, whose runs had their own cutoff and k-meshes, with no correction. The electrons' responses are plain r²SCAN's. The spectrum is of independent electrons on a finer mesh, with the empty bands raised by HSE06's shift. Tauc's line is fitted where α is 30,000 to 200,000 per cm, and no gap is given where it ends well below the cells' lowest transitions. The index is at 633 nm, from ε∞ in a finite field, with that spectrum's dispersion.", "check_against_measurements": {"summary": "Against measurements on dense films and bulk glasses of oxides and oxynitrides, this method's mean error, and its root-mean-square error in a change, were: density 1% low and 5% (45 cases); Young's modulus 18% low and 21% (29 cases); index 1% high and 3% (34 cases); dielectric constant κ 3% low and 37% (76 cases); Tauc gap 13% low and 23% (31 cases, and 1 with no value). Over amorphous materials of all sorts, they were 1% high and 2% for 50 bond lengths, and 1% high and 13% for 53 coordination numbers. No formation energy or thermal conductivity was compared.", "properties": {"density": {"bar": "met", "least_change_taken_as_resolved": "12%"}, "Young's modulus": {"bar": "missed, with an error in a change of 21% (23% among films), against a bar of 11% and 64% for predicting no change", "least_change_taken_as_resolved": "26%"}, "refractive index": {"bar": "missed, with an error in a change of 4.1% among films, against a bar of 3.5% and 19% for predicting no change", "least_change_taken_as_resolved": "7%"}, "dielectric constant κ": {"bar": "missed, with an error in a change of 37% (45% among films), against a bar of 15% and 90% for predicting no change", "least_change_taken_as_resolved": "57%"}, "Tauc gap": {"bar": "missed, with an error in a change of 23%, against a bar of 9% and 39% for predicting no change", "least_change_taken_as_resolved": "26%"}, "mean bond length": {"bar": "missed, with an error in a change of 2.7% among films, against a bar of 2% and 22% for predicting no change", "least_change_taken_as_resolved": "4%"}, "mean coordination number": {"bar": "missed, with an error in a change of 13% (15% among films), against a bar of 10% and 69% for predicting no change", "least_change_taken_as_resolved": "17%"}}}, "density_g_per_cm3": {"mean": 6.153, "standard_error": 0.109, "cells": 6}, "youngs_modulus_gpa": {"mean": 72.571, "standard_error": 4.342, "cells": 6}, "refractive_index": {"mean": 1.971, "standard_error": 0.027, "cells": 4}, "static_dielectric_constant": {"mean": 13.671, "standard_error": 0.6, "cells": 4}, "tauc_gap_ev": {"mean": 4.781, "standard_error": 0.087, "cells": 4}, "mean_coordination": {"mean": 5.2, "standard_error": 0.077, "cells": 6}, "mean_bond_length_angstrom": {"mean": 1.918, "standard_error": 0.008, "cells": 6}, "formation_energy_ev_per_atom": {"mean": -2.709, "standard_error": 0.01, "cells": 6}, "reuss_lower_bound_on_youngs_modulus_gpa": 66.4, "neighbours": {"Ge": {"O": {"number": 4.2, "median_distance_angstrom": 1.762}}, "O": {"Ge": {"number": 0.545, "median_distance_angstrom": 1.762}, "Ta": {"number": 1.422, "median_distance_angstrom": 1.941}, "Zr": {"number": 0.302, "median_distance_angstrom": 2.092}}, "Ta": {"O": {"number": 5.583, "median_distance_angstrom": 1.941}}, "Zr": {"O": {"number": 5.818, "median_distance_angstrom": 2.092}}}, "spectrum": {"note": "Near and below the gap it includes the defect states that so fast a quench leaves.", "photon_energy_ev": [3.8, 4.3, 4.8, 5.3, 5.8, 6.3, 6.8, 7.3, 7.8], "epsilon_2": [0.0, 0.0, 0.028, 0.457, 1.587, 3.467, 4.469, 4.672, 4.519]}, "notes_on_the_results": {"remarks": ["HSE06's highest filled and lowest empty levels at Γ, which may be a defect's, lie 4.86, 4.98, 4.83, 4.58 eV apart in the cells. It puts the six levels on each side of the gap 1.10 eV further apart, on average, than r²SCAN does.", "Tauc's line is fitted to the cells' mean r²SCAN spectrum of independent electrons, raised by that much, where α is 30,000 to 200,000 cm⁻¹. α first reaches 10,000 cm⁻¹ at 5.00 eV and 100,000 cm⁻¹ at 5.55 eV.", "The cells' own indices are 2.001, 1.898, 2.022, 1.958, and those cells' mean density is 6.189 g/cm³."]}, "run_times": ["melt and quench on the learned potential PET-MAD-S 1.6 (with VASP's single points, to correct its pressure), 6 runs (99 to 102 atoms): 4,081 to 6,289 s each on 4 vCPUs (AMD EPYC, Intel Xeon).", "r²SCAN+rVV10 relaxation in VASP, 6 runs (99 to 102 atoms): 993 to 4,193 s each on 16 vCPUs (AMD EPYC, Intel Xeon).", "r²SCAN response to a field in VASP, 4 runs (99 to 102 atoms): 1,382 to 4,210 s each on 16 vCPUs (AMD EPYC, Intel Xeon).", "r²SCAN+rVV10 force constants in VASP, 4 runs (99 to 102 atoms): 1,152 to 1,850 s each on 16 vCPUs (AMD EPYC, Intel Xeon).", "r²SCAN+rVV10 elastic constants in VASP, 6 runs (99 to 102 atoms): 1,575 to 2,737 s each on 16 vCPUs (AMD EPYC, Intel Xeon).", "HSE06 levels in VASP, 4 runs (99 to 102 atoms): 252 to 386 s each on 16 vCPUs (AMD EPYC).", "r²SCAN optical spectrum in VASP, 4 runs (99 to 102 atoms): 554 to 707 s each on 16 vCPUs (AMD EPYC, Intel Xeon)."]}